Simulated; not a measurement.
{"formula": "C11H16N2O3", "space_group": "P-1", "property": "refractive index and optical absorption", "method": {"name": "r²SCAN+rVV10 by independent particles, moved to HSE06's gap, without excitons, local fields, phonons or spin–orbit coupling", "program": "dft", "known_error": "In our tests on three crystals of molecules or rare-gas atoms the refractive index was 6 to 9% too high, partly because their relaxed cells are denser than the measured ones."}, "notes": ["Local fields, which are strong in a molecule or a molecular ion, would lower the index most along its bonds, and can halve the birefringence, though they hardly changed a carbonate's.", "The onsets rest on HSE06's gap, which is too narrow in such crystals, and leave out excitons, which lower a real edge and so take back much of that error, or reverse it. In our two tests, that gap lay 0.3 and 0.4 eV above the measured edge of absorption.", "Coordinates of k are in the reciprocal axes of the conventional cell.", "The remaining notes are on the crystal's structure and ground state.", "In a crystal of molecules, the gap in r²SCAN+rVV10 was typically 35 to 45% narrower than by G₀W₀ in our tests."], "caution": "Some of these results are doubtful; see the notes after them.", "values": {"refractive_index_at_long_wavelengths": 1.65, "electronic_permittivity": 2.72, "refractive_index_at_589_nm": 1.67, "refractive_index_at_589_nm_by_polarisation": {"at 43° from c": 1.56, "at 36° from b": 1.72, "at 46° from a": 1.73}, "birefringence_at_long_wavelengths": 0.154, "birefringence_at_589_nm": 0.167, "abbe_number": 41, "onset_of_direct_absorption_at_1_per_μm_eV": 5.18, "onset_above_band_gap_eV": 0.33, "onset_of_direct_absorption_at_10_per_μm_eV": 5.77, "direct_absorption_at_589_nm_per_μm": 0, "efficiency_of_an_ideal_solar_cell_0.5_μm_thick_by_direct_absorption_percent": 0.0}, "structure": {"cell": {"a": 6.282, "b": 7.769, "c": 11.756, "alpha": 77.42, "beta": 82.14, "gamma": 75.8}, "sites": [["C", "2i", 0.0228, 0.2984, 0.2707], ["C", "2i", 0.1141, 0.0025, 0.1254], ["C", "2i", 0.1355, 0.9759, 0.2561], ["C", "2i", 0.1595, 0.4035, 0.8294], ["C", "2i", 0.2176, 0.1369, 0.2836], ["C", "2i", 0.2211, 0.4626, 0.1064], ["C", "2i", 0.2336, 0.3523, 0.5186], ["C", "2i", 0.2793, 0.0998, 0.4111], ["C", "2i", 0.2782, 0.7909, 0.3016], ["C", "2i", 0.3443, 0.2574, 0.4393], ["C", "2i", 0.421, 0.1635, 0.203], ["H", "2i", 0.0297, 0.0143, 0.6981], ["H", "2i", 0.0116, 0.1345, 0.0914], ["H", "2i", 0.0361, 0.9012, 0.1086], ["H", "2i", 0.0845, 0.3196, 0.5676], ["H", "2i", 0.1432, 0.3169, 0.9145], ["H", "2i", 0.1393, 0.0654, 0.47], ["H", "2i", 0.1741, 0.3252, 0.7611], ["H", "2i", 0.215, 0.6868, 0.2762], ["H", "2i", 0.2758, -0.0129, 0.0752], ["H", "2i", 0.3045, 0.4598, 0.8202], ["H", "2i", 0.286, 0.4652, 0.5375], ["H", "2i", 0.2768, 0.7606, 0.3967], ["H", "2i", 0.417, 0.982, 0.4197], ["H", "2i", 0.4486, 0.7806, 0.2646], ["H", "2i", 0.4936, 0.2927, 0.3915], ["H", "2i", 0.4609, 0.6593, 0.935], ["O", "2i", 0.1444, 0.7015, 0.6639], ["O", "2i", 0.2266, 0.5976, 0.0301], ["O", "2i", 0.4044, 0.9468, 0.7921], ["N", "2i", 0.0352, 0.447, 0.1817], ["N", "2i", 0.4013, 0.3211, 0.1201]], "relaxed_in": "r²SCAN+rVV10", "starting_structure": "a measured one from the Crystallography Open Database"}, "ground_state": {"method": "r²SCAN+rVV10", "program": "dft", "energy_above_hull_meV_per_atom": 146, "magnetic_order": "none"}, "notes_on_the_results": {"notes": ["Every transition is moved up by 0.94 eV, which makes the least direct gap 4.87 eV, as in HSE06. The band gap in HSE06 is 4.84 eV, and without phonons nothing is absorbed between the two.", "The transition across r²SCAN+rVV10's least direct gap, at the zone-boundary point k = (0, 0.5, 0.5), is weak: its Kane energy 2|p|²/m is 0.04 eV, as a mean over polarisations. That is summed over the 2 transitions within about 0.03 eV of the lowest. The first transition at that point whose mean Kane energy is 1 eV or more lies 1.07 eV higher.", "Direct absorption that is under 1 per μm, but can still matter in a thick piece, begins at the least direct gap of 4.87 eV.", "Some polarisation reaches 1 per μm at 4.87 eV, but from 4.95 to 5.15 eV none does, and only at 5.96 eV do they all. The first polarisation lies at 28° from b and the last at 37° from c, 60° apart. In between, the strongest absorption falls back to 0.00 per μm, at 5.62 eV.", "Up to 12 eV, the mean ε₂, smoothed by 0.1 eV, has peaks of 2.8 at 6.1 eV, 3.5 at 6.4 eV, 1.7 at 7.4 eV and 1.1 at 8.8 eV.", "A weaker band lies below the main absorption, and the onset at 1 per μm may be either's.", "The remaining notes are on the crystal's structure and ground state.", "Its volume ends 6% smaller than in the measured structure from which it began. The calculation leaves out thermal and zero-point expansion."]}, "run_times": {"this_property": ["HSE06 single point with band energies (64 atoms, 12 k-points, bands at 7 k-points): 31 s on 16 vCPUs (AMD EPYC).", "r²SCAN+rVV10 single point with independent-particle optics (64 atoms, 36 k-points, 229 bands, k·p interpolation between the k-points): 44 s on 16 vCPUs (AMD EPYC).", "r²SCAN+rVV10 single point with independent-particle optics (64 atoms, 36 k-points, 1 k-point for the optics, 92 empty bands): 39 s on 16 vCPUs (AMD EPYC).", "Together these used 30 vCPU-minutes."]}}